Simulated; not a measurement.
{"formula": "LiAgAl2Se4", "space_group": "I-4", "property": "effective masses", "method": {"name": "r²SCAN without spin–orbit coupling or phonons, as the bare bands' conductivity masses, averaged over each edge's carriers at 300 K", "program": "The DFT code and BoltzTraP2 26.3.1", "known_error": "In our tests against HSE06 with spin–orbit coupling, r²SCAN's mean masses were 8% off for the electrons of 12 semiconductors and 13% off for the holes of nine, which were mostly too light."}, "notes": ["A carrier's mass is the harmonic mean over directions.", "The distance to the next band is the least at one k-point, among the states within 0.1 eV of the edge.", "Coordinates of k are in the reciprocal axes of the conventional cell.", "The remaining notes are on the crystal's structure and ground state.", "r²SCAN puts Cu's and Ag's filled d levels too high, so such a compound's gap is typically 0.6 to 1.1 eV too narrow, and can close."], "values": {"electron_mass_mₑ": 0.22, "electron_masses_by_direction_mₑ": {"in the ab plane": 0.22, "along c": 0.24}, "electron_density_of_states_mass_mₑ": 0.22, "effective_density_of_conduction_states_at_300_K_per_cm3": 2.5e+18, "conduction_bottom_at": "Γ", "distance_to_the_next_conduction_band_eV": 0.51, "hole_mass_mₑ": 2.1, "hole_masses_by_direction_mₑ": {"in the ab plane": 1.7, "along c": 3.6}, "hole_density_of_states_mass_mₑ": 5.0, "effective_density_of_valence_states_at_300_K_per_cm3": 2.8e+20, "valence_top_at": "near k = (0.04, 0.62, 0)", "distance_to_the_next_valence_band_eV": 0.12}, "structure": {"cell": {"a": 5.94, "c": 10.84}, "sites": [["Li", "2a", 0, 0, 0], ["Ag", "2c", 0, 0.5, 0.25], ["Al", "2b", 0, 0, 0.5], ["Al", "2d", 0, 0.5, 0.75], ["Se", "8g", 0.2193, 0.2571, 0.6209]], "relaxed_in": "r²SCAN", "starting_structure": "a calculated one, made by putting other elements into a structure from the Materials Project or the Crystallography Open Database and relaxing it with the learned potential PET-OMat"}, "ground_state": {"method": "r²SCAN", "program": "dft", "energy_above_hull_meV_per_atom": 0, "magnetic_order": "none"}, "run_times": {"this_property": ["r²SCAN single point with band energies, 3 runs (8 atoms, 4×4×4 k-mesh): from 8 s (bands at 1 k-point) to 25 s (bands at 82 k-points) on 4 vCPUs (Intel Xeon), summing to 49 s.", "r²SCAN single point with band energies, 4 runs (8 atoms, 4×4×4 k-mesh): from 7 s (bands at 279 k-points) to 26 s (bands at 320 k-points) on 16 vCPUs, summing to 52 s.", "BoltzTraP2, band interpolation and Boltzmann transport (8 atoms, 4 bands, 620 irreducible k-points): 29 s on 4 vCPUs (AMD EPYC).", "Together these used 19 vCPU-minutes."]}}